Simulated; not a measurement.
{"formula": "K2CeCu2Se4", "space_group": "C2/m", "property": "refractive index and optical absorption", "method": {"name": "r²SCAN+rVV10 by independent particles, moved to HSE06's gap, without excitons, local fields, phonons or spin–orbit coupling", "program": "dft", "known_error": "In our tests on 54 crystals with direct gaps over 1.2 eV, it missed the refractive index measured below the gap by 3% on average, while Abbe numbers were about a quarter too high, and absorption near the edge was often only half the measured."}, "notes": ["The onsets share the error of HSE06's gap. In our three tests on gaps that end in an empty f level, HSE06 without spin–orbit coupling lay 0 to 1.1 eV above the measured optical gap.", "The remaining notes are on the crystal's structure and ground state.", "r²SCAN leaves the 4f electron of trivalent Ce at the Fermi level, which can make an insulator a metal. A partly filled 4f shell has several states in r²SCAN, and a calculation can end in one that is up to 0.1 eV per atom above the lowest.", "r²SCAN+rVV10 puts Cu's and Ag's filled d levels too high, so such a compound's gap is typically 0.6 to 1.1 eV too narrow, and can close."], "caution": "Some of these results are doubtful; see the notes after them.", "structure": {"cell": {"a": 14.856, "b": 4.088, "c": 7.779, "beta": 109.84}, "sites": [["K", "4i", 0.1358, 0, 0.5625], ["Ce", "2a", 0, 0, 0], ["Cu", "4i", 0.3192, 0, 0.0117], ["Se", "4i", 0.2025, 0, 0.18], ["Se", "4i", 0.4786, 0, 0.2418]], "relaxed_in": "r²SCAN+rVV10", "starting_structure": "a calculated one, made by putting other elements into a structure from the Materials Project or the Crystallography Open Database and relaxing it with the learned potential PET-OMat"}, "values": {"refractive_index_at_long_wavelengths": 2.67, "electronic_permittivity": 7.12, "refractive_index_at_589_nm": 3.16, "refractive_index_at_589_nm_by_polarisation": {"nearly perpendicular to the ab plane": 2.59, "along b": 2.91, "at 4° from a": 3.88}, "birefringence_at_long_wavelengths": 0.545, "birefringence_at_589_nm": 1.286, "abbe_number": null, "onset_of_direct_absorption_at_1_per_μm_eV": 1.29, "onset_above_band_gap_eV": 0.19, "onset_of_direct_absorption_at_10_per_μm_eV": 1.88, "direct_absorption_at_589_nm_per_μm": 15, "efficiency_of_an_ideal_solar_cell_0.5_μm_thick_by_direct_absorption_percent": 23.8}, "ground_state": {"method": "r²SCAN+rVV10", "program": "dft", "energy_above_hull_meV_per_atom": 0, "magnetic_order": "none"}, "notes_on_the_results": {"notes": ["Every transition is moved up by 0.98 eV, which makes the least direct gap 1.29 eV, as in HSE06. The band gap in HSE06 is 1.09 eV, and without phonons nothing is absorbed between the two.", "The transition across r²SCAN+rVV10's least direct gap, at Γ, is forbidden or nearly so: its Kane energy 2|p|²/m is under 0.01 eV. The first transition at that point whose mean Kane energy is 1 eV or more lies 1.93 eV higher.", "Some polarisation reaches 1 per μm at 1.29 eV, and at 1.73 eV all of them do, a spread of 0.44 eV. The first polarisation lies along b and the last perpendicular to the ab plane, 90° apart. In between, the strongest absorption falls back to 1.4 per μm, at 1.47 eV.", "Up to 8 eV, the mean ε₂, smoothed by 0.1 eV, has peaks of 5.8 at 2.7 eV and 5.7 at 4.7 eV.", "Light of 589 nm lies above the direct gap, so the index there is the real part of a complex one, which we haven't tested and which can change fast with the wavelength. The mean index doesn't rise from 656 nm to 486, where it is 3.42 and 2.75, so it has no Abbe number.", "Sunlight (AM1.5G) offers 44.4 mA/cm² above the band gap of 1.09 eV, of which a film 500 nm thick on a mirror, with no reflection at its front, absorbs 32.7 by direct transitions. With only the radiative loss of a perfect absorber with that gap, a film's efficiency would be 23.8%. That is as uncertain as the absorption near the edge.", "The shift exceeds the gap that it corrects, so the strength of the absorption near the edge is uncertain. r²SCAN+rVV10 misplaces the f levels of Ce, so the transitions from or to them are unreliable.", "Spin–orbit coupling, which is left out, narrows the least direct gap by 0.11 eV, and may move the onsets by as much.", "The remaining notes are on the crystal's structure and ground state.", "Its Ce comes out tetravalent, with no moment, which is doubtful in a compound without N, O, F or Cl: in our tests Ce was trivalent in all 30 such compounds that had a gap and a measured structure, though most of their formulas ask for that. So the real crystal, if it exists, may have moments on Ce, and then a narrower gap or none, whatever the method's usual error."]}, "run_times": {"this_property": ["HSE06 single point with band energies (9 atoms, 80 k-points, bands at 4 k-points): 1.9 min on 16 vCPUs (AMD EPYC).", "r²SCAN+rVV10 single point with independent-particle optics (9 atoms, 160 k-points, 80-point k-mesh for the optics, 120 bands, k·p interpolation between the k-points): 56 s on 4 vCPUs (AMD EPYC).", "r²SCAN+rVV10 single point with independent-particle optics (9 atoms, 160 k-points, 1 k-point for the optics, 24 empty bands): 46 s on 4 vCPUs (AMD EPYC).", "Together these used 36 vCPU-minutes."]}}